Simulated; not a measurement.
{"film": "amorphous In–Ga–Zn oxide (In:Ga:Zn = 2:1:2)", "defect": "one added H", "series": "Added H atoms in amorphous In–Ga–Zn oxide (In:Ga:Zn = 2:1:2), from site to site", "method": "Plane-wave PAW DFT in our DFT code, at the one k-point (¼, ¼, ¼) and at the film's own fixed lattice. r²SCAN found the structures, with the middle of a smooth cutoff at 330 eV in the searches and then at 540 eV. HSE06, DD-PBE0 and HISS are single points at those structures, at 510 eV. DD-PBE0 has 1/ε∞ = 0.265 of exact exchange, by the film's calculated ε∞, and HISS is a double range-separated hybrid. An even number of electrons was relaxed without spin, and then tested for a lower magnetic state in r²SCAN, but in the hybrids only at saddles with a narrow gap. \"HSE06, relaxed\" is no single point, but has each structure converged again in HSE06. At each charge DFT relaxed starting structures about the site, and for a full shell that stayed there a learned potential proposed more. The lowest form at the site was taken, which needn't be the lowest in the cell. Where hops were searched, it then settled, step by step, into any lower minimum that it reaches with its electrons kept, either over less than 0.2 eV or, if that minimum is no hop away, by a way no higher than its lowest hop. Values are for the settled form unless they say otherwise. H was searched throughout one sphere, of radius 3.5 Å about an O, so its forms lie at different places. At +1 it's a hydroxyl. At −1 it was searched as H⁻ on metal, and separately as a hydroxyl beside two electrons that metals trap within 4.2 Å of the H, and a level takes the lower of those in each method unless it says otherwise. That second search mostly began by drawing two metals together as the O between them made way. It had no learned potential, hops or settling, so how fast its form arises is unknown, and charge 0 wasn't started from it. A formation energy has the Fermi level at the conduction edge, counts O from ½O₂ and H from ½H₂ at rest, and has Kumagai and Oba's correction for a charge's images. A level (q/q′) is the Fermi level at which those charges tie. Levels are counted from the same method's conduction edge in the perfect cell, with its atoms at rest, so a negative one is in the gap and a positive one in the band. That edge is at Γ, from a 2×2×2 mesh. Electrons that spread over more than a quarter of the atoms are the band's, and give no value. Atoms' shares and charges, lengths and harmonic wavenumbers are r²SCAN's. A free energy adds the ideal gas and three modes for each atom that comes or goes, and no other change in the film's vibrations or edges. To see whether the glass itself had relaxed, each full shell's form was undone, with any missing O put back in the best of up to 25 holes. A form one hop away wasn't, and may include such a gain. It's the end of one of the lowest few hops, and others may end lower. In, Ga and Zn count as bonded to O within 2.65, 2.35 and 2.5 Å, and to H within 2.45, 2.2 and 2.25. A bond to O is broken or made if it passes that by 0.15 Å on both sides. Coordinates are in Å from the O, the vacant site, the H or the middle of two H.", "film's_making": "The film is modelled by 7 cubic, periodic and stoichiometric cells of 161 atoms, with no surface and no hydrogen of their own. A learned potential cooled each from a melt, at 10 K/ps from 1,900 to 700 K, at no pressure. 1 more of this film's cells was dropped for beginning to crystallise. r²SCAN relaxed the cells to zero pressure, though a cube keeps a shear stress of about 1 GPa, and aged them: it put a vacancy (neutral, and +2) or a proton at each O, or a hydride beside each metal atom, relaxed, undid that and relaxed again, and kept any form that was over 0.04 eV lower with no O–O or metal–metal bond. A wider search can still find lower ones. A sputtered or ALD film isn't made so, and its structure may differ.", "known_errors": "At 34 sites r²SCAN's search was repeated with twice the effort and another seed. Of their 60 forms, 49 kept their energy within 0.05 eV. Seven came out lower, by up to 0.4 eV (about 30% of r²SCAN's gap), and four higher, by up to 0.75. Forms in five compositions were relaxed again in cells eight times as large, in r²SCAN at the lower cutoff and with no new search. Some bare vacancies then gave their electrons to the band, and fell by 0.4 to 1.5 eV (30% of r²SCAN's gap or more), so the small cell can hold forms that a film wouldn't. They were all three neutral ones whose filled level lay within 0.3 eV of the conduction edge, three of 13 from there to 0.7, and seven of nine at +1 within 0.6, but none of 13 deeper forms. With electrons kept at the defect, 39 levels moved by 0.05 eV (root mean square; 4% of that gap), and 81 formation energies by 0.06, but 20 others, in which more than five atoms move over 0.5 Å, by 0.18 (15%). At the same structures, 16 r²SCAN levels differed in VASP by 0.04 eV, and 40 formation energies by 0.07 (root mean squares; 3 and 5% of the gap). From each method's conduction edge, 29 levels lay on average 0.57 eV higher in r²SCAN than in the RPA with G₀W₀'s edge, and 0.40 higher in HSE06 (19 and 14% of G₀W₀'s gap). DD-PBE0's and HISS's differed from the RPA's by 2 and 5% of it (root mean squares), though their gaps are 17% wider. Those tests were made before the hydroxyl was searched at −1. With about twice the starts its energy stayed within 0.05 eV at 17 of 24 sites, fell at six, by up to 0.3 eV (about 25% of r²SCAN's gap), and rose at one, by 0.4. A site then also starts from the whole cell's other minima, which lowered about one in eight, by a median of 0.3 eV and up to 1.2. Others may be missed by as much. In cells eight times as large, 20 forms with two electrons trapped beside one H were relaxed again too. Five of the nine whose filled level lay over r²SCAN's conduction edge or within 0.3 eV of it gave them to the band, but none of 11 deeper ones. With their electrons kept, their levels moved by 0.05 eV (root mean square; 3% of r²SCAN's gap). With the hydroxyl, 13 r²SCAN levels differed in VASP by 0.02 eV (2% of the gap), and 11 lay on average 0.57 eV over the RPA's, HSE06's 0.36 over, DD-PBE0's 0.04 under and HISS's 0.06 over (19, 12, 1 and 2% of G₀W₀'s gap). The correction for images puts its whole charge at the H, which by a model of two point charges lowers its level by about 0.02 eV.", "lab_check": "We found no measured thermodynamic level or formation energy of this defect in an amorphous film, so those and their trends with composition are unchecked. r²SCAN and HSE06 make H a shallow donor in crystalline ZnO, In₂O₃ and β-Ga₂O₃, as H or muonium is observed to be, while DD-PBE0 and HISS put its (+1/−1) level 0.3 eV under β-Ga₂O₃'s conduction edge. In dense amorphous InGaZnO₄ each method makes the lowest H⁺ stabler than the lowest H⁻ up to the conduction edge, in all eight cells, and in HSE06 no neutral atom was stable at any of 58 sites, as measured carriers and muons imply. A hydroxyl beside two trapped electrons, which was searched after that check, is stabler than the cell's lowest H⁺ at the edge in one of them in DD-PBE0 and HISS, and in none in r²SCAN or HSE06. With no bar set, H⁻'s filled level there (at the 50 or so sites where it stood out from the valence band) was on average 27% shallower in HSE06 than a measured state that grows with H but may be OH's, and 3 to 6% deeper in HISS and DD-PBE0. Five of hydrogen's harmonic wavenumbers in crystalline ZnO and In₂O₃ were 5.3% from measured ones in r²SCAN (root mean square, with the stretches' anharmonicity taken out), which just misses our bar of 5%. HSE06's gap of amorphous InGaZnO₄ is 21% under measured ones, and DD-PBE0's and HISS's are 8 to 9% over.", "cell": {"atoms": "In28 Ga14 Zn28 O91", "side_Å": 12.62, "film's_density_g/cm³": 6.03}, "site": "cell 3, site 115, an O that was chosen at random, apart from its cell's others", "cell's_gap_eV": {"r²SCAN": 1.2, "HSE06": 2.32, "DD-PBE0": 3.15, "HISS": 3.23, "HSE06, relaxed": 2.36}, "calculated_static_permittivity_in_the_correction": 13.2, "charges": [{"charge": "+1", "starting_structures": "60, of which 19 went to another place or bonding", "hydrogen_is": "a hydroxyl", "hydrogen": [{"nearest_O_Å": 0.969, "next_O_Å": 2.67, "between_those_O_Å": 2.86, "nearest_O's_metals": "In at 2.16 Å (6 O), In at 2.31 Å (6 O)", "Bader_charge_e": 0.56}], "from_the_chosen_site_Å": 3.46, "film's_change": {"furthest_move": "Zn by 0.66 Å", "move_over_0.5_Å": "1 Zn and 1 O", "bonds_broken": "2 Zn–O", "bonds_made": "1 Zn–O"}, "atoms_within_3.5_Å_xyz": "H 0.00 0.00 0.00; O 0.42 0.40 -0.78; In 0.47 2.53 -0.38; In -1.29 0.29 -2.32; O -1.37 -1.68 -1.55; Zn 2.52 -1.07 -0.06; O -1.22 0.00 2.47; Zn -0.18 -1.57 2.26; O 1.82 -1.16 1.82; O 1.34 2.05 1.54; Zn -0.36 1.76 2.45; O -1.30 2.79 0.86; O -2.92 1.00 -1.03; O -0.29 -3.19 1.11; Zn 2.70 0.57 1.96; In 0.06 -3.27 -0.95; O -0.91 2.52 -2.19", "H's_wavenumbers_cm⁻¹": [3703, 786, 685], "formation_energy_eV": {"r²SCAN": -1.26, "HSE06": -1.14, "DD-PBE0": -0.79, "HISS": -0.83, "HSE06, relaxed": -1.12}, "of_which_the_images'_correction_in_r²SCAN_eV": 0.1, "to_add_for_a_free_energy_eV": {"for its H, against 0.05 bar of H₂": {"100 °C": 0.44}}}, {"charge": "0", "searched_without": "any start from the hydroxyl beside trapped electrons, which with one electron may be a form too, and the lowest", "starting_structures": "2, of which 2 gave electrons to the conduction band", "no_form": "r²SCAN found none here, and the hybrids weren't tried."}, {"charge": "−1", "searched_as": "H⁻ on metal", "starting_structures": "45, of which 17 gave electrons to the conduction band and 7 went to another place or bonding", "hydrogen_is": "H on metal", "hydrogen": [{"nearest_O_Å": 2.454, "its_metals": "In at 1.90 Å (6 O), In at 2.01 Å (5 O)", "Bader_charge_e": -0.44}], "from_the_chosen_site_Å": 2.58, "film's_change": {"furthest_move": "O by 1.32 Å", "move_over_0.5_Å": "3 O and 1 Zn", "bonds_broken": "2 In–O and 1 Zn–O", "bonds_made": "4 In–O and 1 Zn–O"}, "atoms_within_3.5_Å_xyz": "H 0.00 0.00 0.00; In 0.96 1.64 0.03; In -0.88 -0.31 -1.78; O 2.26 -0.21 -0.94; O -0.48 1.92 -1.71; O -2.57 0.48 -0.57; O -0.98 -2.31 -1.04; O -0.87 2.20 1.38; O 1.78 1.39 2.03; Zn 0.05 1.14 2.92; O -0.79 -0.62 3.01; Zn 2.85 -1.39 0.48; In -2.77 1.21 1.36; O 0.50 -1.07 -3.24; Zn 0.26 -2.16 2.69", "H's_wavenumbers_cm⁻¹": [1250, 945, 788], "highest_filled_Kohn–Sham_level_with_over_8%_on_H,_where_near_or_over_the_valence_edge_eV": {"r²SCAN": -0.88, "HSE06": -1.71, "DD-PBE0": -2.52, "HISS": -2.47}, "formation_energy_eV": {"r²SCAN": 1.86, "HSE06": 1.79, "DD-PBE0": 1.42, "HISS": 1.46}, "of_which_the_images'_correction_in_r²SCAN_eV": 0.08, "a_lower_form_one_hop_away": {"hop": "H moves among the metals", "barrier_in_r²SCAN_eV": 0.73, "formation_energy_eV": {"r²SCAN": 1.77, "HSE06": 1.72, "DD-PBE0": 1.36, "HISS": 1.46, "HSE06, relaxed": 1.68}}, "to_add_for_a_free_energy_eV": {"for its H, against 0.05 bar of H₂": {"100 °C": 0.3}}}, {"charge": "−1", "searched_as": "a hydroxyl beside two trapped electrons", "starting_structures": "101, of which 71 gave electrons to the conduction band, 10 went to another place or bonding and 3 trapped their charge elsewhere in the film, but the structure given came from a search of the whole cell, whose runs are in that one's record", "hydrogen_is": "a hydroxyl", "hydrogen": [{"nearest_O_Å": 0.999, "next_O_Å": 1.57, "between_those_O_Å": 2.54, "nearest_O's_metals": "In at 2.06 Å (6 O), In at 2.12 Å (6 O)", "Bader_charge_e": 0.63}], "trapped_electrons": {"of_the_highest_filled_level": "Zn with 3 O has 18% (and gains 0.50 e), Zn with 4 O has 11% (and gains 0.28 e)", "closest_of_those_metals": "Zn–Zn at 2.44 Å, against 3.24 in the perfect film"}, "from_the_chosen_site_Å": 3.47, "film's_change": {"furthest_move": "O by 1.25 Å", "move_over_0.5_Å": "2 O and 1 Zn", "bonds_broken": "2 Zn–O", "bonds_made": "1 Zn–O"}, "atoms_within_3.5_Å_xyz": "H 0.00 0.00 0.00; O -0.52 0.85 -0.06; O 0.62 -1.40 -0.33; Zn 2.17 -1.20 0.78; In -1.97 0.61 -1.60; O -2.34 -1.36 -0.89; In 1.19 -1.07 -2.36; In -0.16 2.83 0.34; In -0.79 -2.91 -0.28; O -0.50 -0.04 -3.02; O 1.30 -0.98 2.61; O 2.83 -0.33 -1.29; Zn -0.71 -1.32 2.91; O 0.73 2.29 2.25; Zn 2.09 0.81 2.61", "H's_wavenumbers_cm⁻¹": [2980, 1076, 853], "trapped_electrons'_Kohn–Sham_level_eV": {"r²SCAN": 0.46, "HSE06": 0.18, "DD-PBE0": -0.47, "HISS": 0.0, "HSE06, relaxed": -0.27}, "formation_energy_eV": {"r²SCAN": 0.88, "HSE06": 0.72, "DD-PBE0": 0.41, "HISS": 0.52, "HSE06, relaxed": 0.63}, "of_which_the_images'_correction_in_r²SCAN_eV": 0.09}], "level_(+1/−1)_from_the_conduction_edge_eV": {"r²SCAN": 1.07, "HSE06": 0.93, "DD-PBE0": 0.6, "HISS": 0.67, "HSE06, relaxed": 0.87}, "that_level_with_each_form_at_−1_eV": {"searched as H⁻ on metal": {"r²SCAN": 1.56, "HSE06": 1.46, "DD-PBE0": 1.11, "HISS": 1.15}, "searched as a hydroxyl beside two trapped electrons": {"r²SCAN": 1.07, "HSE06": 0.93, "DD-PBE0": 0.6, "HISS": 0.67, "HSE06, relaxed": 0.87}}, "that_level_with_the_lower_forms_one_hop_away_eV": {"r²SCAN": 1.07, "HSE06": 0.93, "DD-PBE0": 0.6, "HISS": 0.67, "HSE06, relaxed": 0.87}, "stable_charge_at_the_conduction_edge,_before_any_hop": {"r²SCAN": "+1", "HSE06": "+1", "DD-PBE0": "+1", "HISS": "+1", "HSE06, relaxed": "+1"}, "those_methods_agree_on_it": true, "notes": ["In the first form at −1, relaxing in HSE06 led to another structure, with a move of 0.5 Å, so that has no value.", "In the second form at −1, in r²SCAN, HSE06, HISS and relaxed HSE06, the highest filled level lies over the conduction edge or within 0.3 eV of it, so in a larger cell the band may take its electrons."], "note_on_the_runs": "A run of rough relaxations has up to four, with the time of all and the steps of the longest.", "run_times": ["rough r²SCAN relaxations of a search, in our DFT code, 34 runs (161 to 162 atoms): 42 to 521 s each on 8 vCPUs (AMD EPYC, Intel Xeon).", "relaxations with a learned potential, and not DFT, 2 runs (162 atoms): 3 to 7 s each on one shared H100.", "r²SCAN relaxation and single point, in our DFT code, 7 runs (161 to 162 atoms): 184 to 498 s each on 8 vCPUs (AMD EPYC, Intel Xeon).", "single points in HSE06, DD-PBE0, HISS, with the search for lower states, in our DFT code, 3 runs (161 to 162 atoms): 46 to 58 s each on one H200.", "HSE06 relaxation and single point, in our DFT code, 3 runs (161 to 162 atoms): 19 to 26 s each on one H200.", "r²SCAN force constants by finite differences, in our DFT code, 3 runs (162 atoms): 272 to 404 s each on 8 vCPUs (AMD EPYC).", "the molecule H₂ in each method, in our DFT code (2 atoms): 104 s on one H200.", "rough r²SCAN relaxations of a search, in our DFT code, 28 runs (161 to 162 atoms): 116 to 2,264 s each on 4 vCPUs (AMD EPYC, Intel Xeon).", "single points in HSE06, DD-PBE0, HISS, with the search for lower states, in our DFT code (162 atoms): 51 s on one H100.", "HSE06 relaxation and single point, in our DFT code (162 atoms): 26 s on one H100.", "single points in r²SCAN, HSE06, DD-PBE0, HISS, with the search for lower states, in our DFT code (161 atoms): 119 s on one H200.", "single points in HSE06, with the search for lower states, in our DFT code (161 atoms): 34 s on one H200."]}